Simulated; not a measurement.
{"formula": "Rb2AgAs3Se6", "space_group": "P2_1/c", "property": "point defect", "of": {"defect": "interstitial H"}, "method": {"name": "r²SCAN+rVV10 supercell at one k-point, searched from several starting structures in PBEsol, corrected for its size, and set against HSE06's band edges", "program": "VASP 6.6.1, with our DFT code for the band edges and the permittivity, and pydefect 0.10.1 for the correction", "known_error": "Hydrogen's levels were 0.07 eV from measured ones on average in eight semiconductors; formation energies were 0.5 eV off for Schottky and Frenkel pairs, nearly all in halides, and a like calculation of neutral oxygen vacancies was 0.8 eV off."}, "notes": ["Charges from +1 to −1 were calculated, in a supercell of 96 atoms whose images lie 14.9 Å apart. There, at one mean-value k-point, away from Γ, VASP relaxed twelve defect structures with PBEsol, and then, with r²SCAN+rVV10, the best at each charge that the defect held. A relaxation stops, often at its first step in the second functional, once it is predicted to gain under 4 meV more in the first or 8 meV in the second, and that gain is counted. One that runs out of steps may have up to 50 meV left. The size correction (after Kumagai and Oba) uses a static permittivity of 8.1 to 10.9 by axis.", "H₂ is taken as no richer than at 1000 K and 1 bar, and all else is at 0 K.", "Only its likeliest places were calculated, so a lower one may have been missed. Only the nearest neighbours are listed, so longer bonds may be left out.", "The remaining notes are on the crystal's structure and ground state.", "r²SCAN+rVV10 puts Cu's and Ag's filled d levels too high, so such a compound's gap is typically 0.6 to 1.1 eV too narrow, and can close."], "caution": "Some of these results are doubtful; see the notes after them.", "values": {"host_band_gap_eV": 2.14, "stable_charges": [1, -1], "transition_levels": [{"charges": "+1/-1", "above_valence_band_eV": 0.99, "below_conduction_band_eV": 1.15}], "formation_energy_with_fermi_level_at_valence_band_top_eV": {"+1": 0.45, "0": 1.84, "-1": 2.43}, "formation_energy_with_fermi_level_in_mid_gap_eV": 1.36, "growth_for_these_energies": {"favours_the_defect": "most", "chemical_potentials_from_elements_at_0_K_eV": {"H": -0.71}, "in_equilibrium_with": ["H₂ gas at 1000 K and 1 bar"]}, "capture_of_a_carrier": {"charge_before": 0, "captures": "hole", "zero_phonon_line_eV": 1.39, "relaxation_energy_eV": 0.45, "mean_phonon_energy_meV": 16, "huang_rhys_factor": 28.5, "classical_barrier_to_nonradiative_capture_eV": 0.49, "emission_peak_if_radiative_eV": 0.94, "emission_width_at_300_K_eV": 0.36}}, "structure": {"cell": {"a": 12.712, "b": 7.702, "c": 18.233, "beta": 128.44}, "sites": [["Rb", "4e", 0.0799, 0.1105, 0.2328], ["Rb", "4e", 0.2763, 0.6299, 0.6104], ["Ag", "4e", 0.0285, 0.0057, 0.425], ["As", "4e", 0.2811, 0.0905, 0.6541], ["As", "4e", 0.3399, 0.5442, 0.3684], ["As", "4e", 0.3898, 0.1613, 0.5065], ["Se", "4e", 0.0858, 0.2358, 0.0505], ["Se", "4e", 0.1578, 0.6783, 0.231], ["Se", "4e", 0.2241, 0.1051, 0.9182], ["Se", "4e", 0.2531, 0.5832, 0.9567], ["Se", "4e", 0.3855, 0.2113, 0.8086], ["Se", "4e", 0.4567, 0.2354, 0.6606]], "relaxed_in": "r²SCAN+rVV10", "starting_structure": "a measured one from the Crystallography Open Database"}, "ground_state": {"method": "r²SCAN+rVV10", "program": "our DFT code", "energy_above_hull_meV_per_atom": 0, "magnetic_order": "none"}, "notes_on_the_results": {"notes": ["Aligned by the mean electrostatic potential, HSE06's valence-band top lies 0.30 eV below r²SCAN+rVV10's, and its conduction-band bottom 0.27 eV above r²SCAN+rVV10's, whose gap is 1.57 eV with the supercell's settings. Unless it is said below, a deep level stays put while those edges move, so its depth changes by that edge's shift.", "The level (+1/−1) takes more than one electron at once (negative U), and there the charge 0 lies 0.40 eV higher.", "At a charge of +1, it has 1 Se at 1.52 Å. At a charge of −1, it has 1 As at 1.52 Å.", "At a charge of 0 the defect can capture a hole from the valence-band top, which frees 1.39 eV. The atoms then move, by 6.0 amu^½ Å in mass-weighted distance, and give 0.45 eV to phonons, so the emission peaks at 0.94 eV. Of that relaxation, 0.03 eV is the correction for the cell's size, mostly for the ions' polarisation beyond it. The motion and its forces are only those within the cell. By the forces that set off that motion, the phonons' mean energy is 16 meV, and so the Huang–Rhys factor is 29. That makes the band 0.20 eV wide at half its height in the cold, and 0.36 eV at 300 K. The two states' parabolas cross 0.49 eV up, which is the classical barrier to capture without light. Any error in HSE06's gap passes into these energies. This capture is at the level (+1/0), 1.39 eV above the valence-band top and 0.75 eV below the conduction-band bottom. That isn't among the levels above, since the state at a charge of 0 misses being stable by 0.40 eV where it comes nearest. In that state, with one unpaired electron and 58% of the atoms' spin on one As and two Se, it has 1 Se at 1.48 Å. Stiff modes rule the phonons' mean energy, so the Huang–Rhys factor is a lower bound. In our tests in GaN, this method's emission peaks were 0.15 to 0.9 eV too low.", "These further numbers aren't settled. At a charge of 0 the search for a trapped hole found one that is bound by 0.59 eV, but only 21% of it lies on its leading atom. The distortion that traps the hole costs 0.31 eV, so that its light would peak at 1.24 eV."]}, "run_times": {"this_property": ["Our DFT code, r²SCAN single point, 2 runs (48 atoms): 16 s (12 k-points) and 36 s (32 k-points) on 16 vCPUs (Intel Xeon).", "Our DFT code, r²SCAN single point with band energies, 4 runs (48 atoms): from 36 s (18 k-points, bands at 4 k-points) to 1.9 min (12 k-points, bands at 43 k-points) on 16 vCPUs, summing to 4.4 min.", "Our DFT code, HSE06 single point with band energies (48 atoms, 4 k-points, bands at 3 k-points): 3.0 h on 32 vCPUs (Intel Xeon).", "Our DFT code, r²SCAN DFPT Γ-point phonons, permittivity and Born charges with their ground state (48 atoms, 12 k-points, further k-points of its own for the field's response): 9.8 min on 16 vCPUs (Intel Xeon).", "pydefect, finite-size charge corrections, 23 runs: 2 to 4 s each on 4 vCPUs, summing to 52 s.", "Its runs, timed or not, include those on the perfect crystal, and any on an element, but not those behind its hull of competing phases."]}}